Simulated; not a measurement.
{"material": "amorphous SiO₂/largely crystalline HfO₂ with an oxide layer of 75% V and 25% Y", "family": "dipole layers between amorphous silica and largely crystalline hafnia", "design": {"dopant": "V", "codopant": "Y", "share": 25}, "added_cations_1e14_per_cm2": {"V": 5.44, "Y": 1.81}, "method": "Learned potentials made this structure. NEP89 quenched the two films, and PET-MAD relaxed them, and then, with every mass set to 25 u, melted the middle of the stack at 5000 K, held it at 3200 K for 4.5 ps, cooled it to 1400 K in 9 ps and then to 100 K, and relaxed it. r²SCAN at 500 eV (PAW, Γ point, dipole correction) then relaxed it for up to 12 steps, towards 0.12 eV/Å. Atoms tagged 0 stayed where the potentials put them, and those tagged 2 moved as one body. The undoped stacks' and crystalline oxides' values were calculated beforehand in the DFT code, with the same PAW files. A threshold shift is the vacuum step of a blank, which is the same stack with a layer of HfO₂, less this stack's.", "check_against_measurements": "This method missed its check: for six elements, differences between mean shifts were 0.32 V off, where 0.25 was allowed and predicting no change gives 0.44. That supports a large change's direction, and not its size. The other quantities are unchecked. No measured shift was compared for V. Measured with Y alone, in other stacks: −0.14 V for 0.1 nm of its oxide, and −0.22 V for 0.7 nm (Zheng et al., IEEE Transactions on Electron Devices, 2022).", "limits": "There is no silicon channel, gate metal or fixed charge, and the layer was put at the interface by hand. The potentials have no explicit long-range electrostatics. PET-MAD's energies favour large dipoles more than r²SCAN's do, so it probably exaggerates differences between layers. The slab's free faces can set its gap. The melt's height is fixed by an assumed volume for each oxide, which the added thickness mostly repeats.", "note": "This is one small glass. Its step scatters from glass to glass by 0.6 to 1.2 V, depending on the layer, so only the mean of many is a prediction. A state's shares are as the DFT code divides it among the atoms, and another division would give other shares.", "zero_of_the_shifts": "The blank only adds HfO₂ to HfO₂, which should shift nothing, yet its vacuum step lies 0.26 ± 0.05 V from that of the stack with no layer, for an unknown cause. So the zero of these shifts is unsure by about that much, and those from the blank were mostly more negative than the measured ones.", "threshold_shift_of_all_cells_V": {"mean": -0.318, "standard_error": 0.074, "cells": 126, "mean_from_the_stack_with_no_layer": -0.05}, "r2SCAN": {"vacuum_step_hafnia_less_silica_eV": -2.156, "slab_gap_eV": 2.363, "highest_filled_state_shares": {"O": 0.95, "Si": 0.03, "Hf": 0.0, "V": 0.0, "Y": 0.02}, "lowest_empty_state_shares": {"O": 0.27, "Si": 0.0, "Hf": 0.04, "V": 0.69, "Y": 0.0}, "threshold_shift_V": 0.539, "largest_force_left_eV_per_angstrom": 0.114, "dopants": {"V": {"effective_coordination_number": 3.86, "oxygen_bond_angstrom": 1.706, "share_of_its_oxygens_on_Si": 0.13, "share_of_its_oxygens_on_Hf": 0.65}, "Y": {"effective_coordination_number": 5.21, "oxygen_bond_angstrom": 2.234, "share_of_its_oxygens_on_Si": 0.27, "share_of_its_oxygens_on_Hf": 0.36}}, "Si_O_Si_bridges": 44, "oxygens_on_one_Si": 8, "O_O_bonds": 0}, "structure_from_the_learned_potentials": {"cell_angstrom": [10.5, 10.5, 30.0], "elements": "O O O O Si O Si O O O O O Si O O Si Si Si O Si Si O O O Si O Si O O Si O O O Si O O O O O Si Si O O Si O O O O O Si Si O O O O O O Si Si O Si O O O Si Si O O Si O O Si O O Hf Hf O O O O O O O O O Hf Hf O Hf O Hf Hf Hf Hf O O Hf O Hf O O O O O O O O Hf Hf O Hf Hf Hf O O O Hf O O O O O O Hf O Hf O O O O O O Hf Hf O O O Hf O O O O Hf Hf O V O O O V Y V V O V O O O O O O O V O O O O O Y O", "tags": "10110000110111101011100100001110110111110001000101110100000011100101001011211212112221121211122221221211121222221122222121121111121221211112221211111111111111111111111111", "positions_angstrom": [[5.621, 3.368, 11.306], [8.443, 6.073, 7.906], [7.028, 5.428, 12.057], [5.56, 0.304, 12.092], [9.724, 2.888, 8.388], [2.887, 0.908, 8.092], [4.263, 3.494, 7.06], [10.034, 6.24, 5.896], [1.067, 9.145, 10.065], [3.071, 10.001, 17.34], [4.219, 4.968, 6.393], [9.094, 6.185, 10.624], [3.638, 1.757, 9.268], [5.087, 5.812, 10.245], [1.065, 5.751, 12.517], [7.697, 0.242, 5.917], [1.802, 1.902, 11.885], [8.454, 5.959, 6.273], [8.352, 1.424, 12.342], [2.262, 4.862, 11.923], [6.187, 4.758, 10.795], [3.634, 6.554, 8.255], [2.22, 6.694, 6.09], [0.276, 1.689, 11.479], [1.938, 1.7, 7.006], [7.77, 4.581, 5.683], [6.352, 8.117, 6.177], [4.83, 7.526, 6.033], [7.327, 4.55, 9.62], [5.268, 10.344, 10.594], [9.147, 3.833, 11.809], [3.028, 2.708, 6.304], [8.929, 8.876, 9.149], [8.725, 5.33, 9.29], [8.655, 2.882, 7.2], [9.071, 2.084, 9.682], [1.93, 8.922, 12.516], [3.636, 5.312, 12.684], [2.724, 1.808, 10.586], [9.305, 2.292, 11.285], [7.491, 9.409, 8.56], [9.236, 10.458, 5.474], [0.541, 7.594, 7.991], [2.416, 8.803, 10.958], [6.641, 9.567, 5.445], [3.904, 3.24, 8.652], [10.012, 4.357, 9.022], [6.566, 9.627, 9.896], [6.643, 8.289, 7.76], [3.566, 6.128, 9.816], [8.648, 5.399, 12.001], [3.777, 9.613, 10.588], [7.672, 0.173, 7.551], [2.862, 7.294, 10.669], [0.144, 10.117, 7.758], [0.609, 8.67, 5.59], [5.844, 3.1, 6.889], [0.024, 8.908, 8.839], [0.727, 7.261, 6.391], [7.322, 1.73, 5.365], [0.244, 5.928, 13.916], [1.997, 3.376, 12.508], [2.575, 4.903, 10.336], [1.306, 0.767, 5.834], [0.179, 10.134, 6.128], [1.992, 9.94, 13.79], [0.671, 2.4, 7.806], [9.223, 6.075, 13.345], [3.73, 6.478, 6.657], [7.495, 7.1, 5.631], [5.052, 1.09, 9.568], [7.357, 3.101, 6.272], [9.273, 3.531, 19.316], [7.512, 1.491, 20.487], [7.446, 7.125, 24.207], [0.567, 4.192, 19.394], [0.294, 4.703, 15.011], [8.594, 1.876, 24.635], [3.956, 3.65, 18.818], [8.92, 3.627, 22.822], [8.921, 7.34, 19.51], [10.239, 9.111, 21.002], [3.344, 5.372, 24.632], [0.947, 3.623, 22.629], [0.908, 8.875, 24.587], [1.524, 10.44, 20.529], [1.203, 2.985, 15.72], [8.596, 8.874, 24.635], [7.731, 3.535, 20.46], [6.195, 3.628, 22.622], [3.906, 8.934, 18.916], [10.404, 10.326, 16.785], [0.438, 7.25, 20.418], [7.447, 3.626, 24.208], [3.35, 8.879, 24.631], [6.154, 8.877, 24.576], [4.786, 8.878, 23.102], [10.291, 1.444, 20.954], [10.038, 8.876, 23.113], [3.349, 1.876, 24.631], [0.043, 8.149, 17.29], [3.666, 3.626, 22.814], [9.5, 5.796, 17.168], [5.138, 8.416, 16.813], [4.336, 5.002, 20.852], [3.67, 7.126, 22.822], [2.14, 8.444, 20.057], [4.786, 1.878, 23.101], [7.45, 0.124, 24.208], [0.905, 1.877, 24.59], [10.037, 1.877, 23.114], [2.199, 3.624, 24.212], [5.809, 0.283, 20.478], [1.22, 4.126, 17.422], [8.919, 7.129, 22.816], [6.149, 5.377, 24.579], [2.199, 7.126, 24.212], [6.196, 7.124, 22.62], [0.948, 7.129, 22.628], [7.027, 5.535, 20.437], [3.669, 0.128, 22.815], [1.058, 6.131, 18.888], [5.31, 0.663, 15.874], [2.204, 0.125, 24.213], [2.852, 1.782, 15.674], [6.771, 7.576, 20.601], [4.755, 2.072, 20.981], [0.487, 10.452, 18.881], [3.435, 0.134, 19.963], [0.902, 5.38, 24.58], [7.526, 9.423, 20.515], [8.592, 5.378, 24.631], [4.783, 5.375, 23.104], [5.459, 5.138, 19.037], [6.153, 1.879, 24.575], [5.062, 8.897, 21.01], [10.356, 5.392, 21.004], [1.051, 6.102, 16.674], [5.634, 10.139, 18.639], [8.922, 0.126, 22.822], [0.948, 0.125, 22.632], [6.197, 0.125, 22.622], [9.074, 0.169, 19.966], [10.033, 5.379, 23.107], [10.299, 2.181, 14.319], [9.082, 7.314, 17.737], [5.102, 3.69, 14.323], [8.646, 10.476, 17.987], [2.176, 0.892, 13.058], [8.838, 1.401, 14.184], [6.06, 2.151, 12.941], [3.676, 3.392, 20.427], [3.673, 0.312, 15.935], [0.284, 1.707, 16.851], [4.094, 4.981, 14.316], [5.366, 5.601, 17.092], [0.9, 9.986, 14.974], [3.434, 9.742, 14.566], [5.345, 7.236, 19.243], [0.832, 7.066, 14.886], [2.939, 6.997, 17.155], [8.736, 0.049, 15.327], [4.509, 6.926, 16.444], [4.683, 6.621, 14.748], [7.61, 2.37, 14.653], [2.006, 3.064, 20.356], [7.745, 7.901, 16.956], [2.798, 4.67, 15.344], [6.901, 9.946, 16.803], [6.52, 3.505, 18.988]]}, "structure_after_r2SCAN": {"cell_angstrom": [10.5, 10.5, 30.0], "elements": "O O O O Si O Si O O O O O Si O O Si Si Si O Si Si O O O Si O Si O O Si O O O Si O O O O O Si Si O O Si O O O O O Si Si O O O O O O Si Si O Si O O O Si Si O O Si O O Si O O Hf Hf O O O O O O O O O Hf Hf O Hf O Hf Hf Hf Hf O O Hf O Hf O O O O O O O O Hf Hf O Hf Hf Hf O O O Hf O O O O O O Hf O Hf O O O O O O Hf Hf O O O Hf O O O O Hf Hf O V O O O V Y V V O V O O O O O O O V O O O O O Y O", "tags": "10110000110111101011100100001110110111110001000101110100000011100101001011211212112221121211122221221211121222221122222121121111121221211112221211111111111111111111111111", "positions_angstrom": [[5.749, 3.319, 11.382], [8.443, 6.073, 7.906], [7.087, 5.448, 12.054], [5.608, 0.368, 12.053], [9.724, 2.888, 8.388], [2.887, 0.908, 8.092], [4.263, 3.494, 7.06], [10.034, 6.24, 5.896], [1.104, 9.114, 10.052], [3.657, 10.292, 17.132], [4.219, 4.968, 6.393], [9.124, 6.214, 10.605], [3.683, 1.751, 9.235], [5.142, 5.724, 10.209], [1.187, 5.851, 12.438], [7.697, 0.242, 5.917], [1.904, 1.985, 11.851], [8.454, 5.959, 6.273], [8.496, 1.471, 12.352], [2.359, 4.912, 11.893], [6.253, 4.711, 10.815], [3.634, 6.554, 8.255], [2.22, 6.694, 6.09], [0.382, 1.79, 11.426], [1.938, 1.7, 7.006], [7.77, 4.581, 5.683], [6.352, 8.117, 6.177], [4.83, 7.526, 6.033], [7.383, 4.518, 9.641], [5.311, 10.388, 10.564], [9.228, 3.875, 11.801], [3.028, 2.708, 6.304], [8.933, 8.873, 9.149], [8.743, 5.341, 9.284], [8.655, 2.882, 7.2], [9.088, 2.08, 9.684], [2.091, 8.94, 12.466], [3.783, 5.355, 12.571], [2.813, 1.876, 10.565], [9.39, 2.347, 11.255], [7.491, 9.409, 8.56], [9.236, 10.458, 5.474], [0.541, 7.594, 7.991], [2.496, 8.811, 10.888], [6.641, 9.567, 5.445], [3.904, 3.24, 8.652], [10.012, 4.357, 9.022], [6.592, 9.628, 9.902], [6.643, 8.289, 7.76], [3.635, 6.114, 9.795], [8.707, 5.435, 11.989], [3.81, 9.684, 10.513], [7.672, 0.173, 7.551], [3.017, 7.318, 10.659], [0.144, 10.117, 7.758], [0.609, 8.67, 5.59], [5.844, 3.1, 6.889], [0.024, 8.908, 8.839], [0.727, 7.261, 6.391], [7.322, 1.73, 5.365], [0.377, 6.029, 13.84], [2.109, 3.442, 12.535], [2.599, 4.928, 10.301], [1.306, 0.767, 5.834], [0.179, 10.134, 6.128], [2.273, 9.989, 13.677], [0.671, 2.4, 7.806], [9.332, 6.096, 13.323], [3.73, 6.478, 6.657], [7.495, 7.1, 5.631], [5.116, 1.112, 9.507], [7.357, 3.101, 6.272], [9.884, 3.767, 19.179], [8.125, 1.758, 20.245], [8.141, 7.398, 23.96], [1.182, 4.398, 19.222], [0.616, 4.809, 14.899], [9.289, 2.148, 24.388], [4.599, 3.876, 18.533], [9.615, 3.9, 22.575], [9.49, 7.562, 19.358], [10.892, 9.369, 20.766], [4.038, 5.645, 24.385], [1.641, 3.896, 22.382], [1.602, 9.148, 24.34], [2.143, 10.726, 20.284], [1.615, 3.139, 15.519], [9.29, 9.146, 24.388], [8.284, 3.804, 20.216], [6.889, 3.9, 22.375], [4.519, 9.2, 18.687], [10.872, 10.495, 16.67], [1.084, 7.51, 20.136], [8.141, 3.898, 23.961], [4.044, 9.152, 24.384], [6.848, 9.15, 24.329], [5.48, 9.15, 22.854], [10.974, 1.702, 20.713], [10.732, 9.149, 22.866], [4.043, 2.149, 24.384], [0.587, 8.367, 17.224], [4.36, 3.898, 22.567], [10.017, 5.994, 17.052], [5.646, 8.679, 16.56], [4.946, 5.259, 20.558], [4.365, 7.399, 22.575], [2.775, 8.704, 19.782], [5.48, 2.15, 22.854], [8.144, 0.397, 23.961], [1.599, 2.15, 24.342], [10.732, 2.149, 22.867], [2.894, 3.897, 23.964], [6.433, 0.538, 20.238], [1.699, 4.27, 17.246], [9.613, 7.402, 22.569], [6.844, 5.649, 24.332], [2.894, 7.398, 23.965], [6.891, 7.397, 22.373], [1.643, 7.401, 22.381], [7.595, 5.789, 20.201], [4.364, 0.401, 22.568], [1.696, 6.323, 18.649], [5.794, 0.808, 15.408], [2.898, 0.398, 23.966], [3.319, 1.96, 15.36], [7.397, 7.824, 20.334], [5.45, 2.358, 20.724], [1.064, 10.693, 18.662], [4.059, 0.406, 19.734], [1.596, 5.653, 24.333], [8.154, 9.676, 20.312], [9.286, 5.651, 24.384], [5.477, 5.648, 22.856], [6.06, 5.405, 18.732], [6.848, 2.151, 24.328], [5.692, 9.15, 20.761], [11.032, 5.673, 20.779], [1.577, 6.237, 16.461], [6.235, 10.415, 18.401], [9.616, 0.398, 22.575], [1.642, 0.397, 22.385], [6.891, 0.398, 22.375], [9.676, 0.43, 19.77], [10.728, 5.652, 22.86], [10.609, 2.333, 14.199], [9.621, 7.526, 17.583], [5.391, 3.885, 14.229], [9.144, 10.683, 17.833], [2.327, 0.942, 12.966], [9.144, 1.563, 14.118], [6.236, 2.108, 13.036], [4.335, 3.637, 20.148], [4.143, 0.495, 15.644], [0.775, 1.874, 16.673], [4.425, 5.195, 14.154], [5.794, 5.877, 16.797], [1.28, 10.033, 14.924], [3.767, 9.849, 14.374], [5.968, 7.505, 18.968], [0.961, 7.203, 14.769], [3.404, 7.302, 16.815], [9.167, 0.163, 15.171], [4.974, 7.212, 16.132], [5.066, 6.851, 14.439], [7.93, 2.495, 14.689], [2.676, 3.277, 20.108], [8.271, 8.127, 16.816], [3.133, 4.982, 15.235], [7.407, 10.167, 16.558], [7.178, 3.816, 18.659]]}, "run_times": ["melt and quench of 2 cells with the learned potential PET-MAD, 64 runs (170 atoms): 2,615 to 6,395 s each on 4 vCPUs (AMD EPYC, Intel Xeon).", "r²SCAN relaxation, 128 runs (170 atoms): 99 to 728 s each on 16 vCPUs (AMD EPYC, Intel Xeon).", "HSE06 single point, 4 runs (170 atoms): 606 to 1,028 s each on 16 vCPUs (AMD EPYC, Intel Xeon)."]}